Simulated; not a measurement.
{"material": "amorphous Fe₆₃Ni₂₃Hf₁₄", "nominal_atomic_percent": {"Fe": 63.0, "Hf": 14.0, "Ni": 23.0}, "how_its_cells_were_made": "The learned potential PET-OMat-S 1.0 cooled 4 melts of about 100 atoms (starting temperature 1600 to 2000 K) at 13 to 16 K/ps, with its pressure corrected to DFT's, to 45% of their starting temperature, and then to 300 K in a few ps. VASP, in r²SCAN at one k-point, with collinear spin from a ferromagnetic start, then relaxed each glass's atoms and volume at 0 K. So fast a quench leaves more disorder than a real glass has, and the composition may really crystallise or unmix.", "cell": "Number 3 of 4. One cell's values scatter about the glass's.", "atoms_in_the_cell": {"Fe": 63, "Hf": 14, "Ni": 23}, "structure": {"method": "A learned potential's quench, relaxed in r²SCAN by VASP.", "cubic_cell_side_angstrom": 10.892, "positions_angstrom": {"Fe": [[3.14, 7.96, 3.02], [6.44, 4.02, 1.46], [0.8, 6.08, 3.4], [10.49, 1.97, 3.53], [8.24, 5.78, 8.12], [2.23, 2.55, 6.71], [3.39, 3.27, 4.64], [8.26, 9.31, 9.52], [10.05, 4.07, 7.05], [8.32, 2.31, 2.43], [1.06, 5.93, 5.96], [6.51, 1.47, 6.63], [0.68, 3.84, 4.97], [4.32, 4.0, 2.54], [10.12, 10.55, 6.89], [2.78, 2.86, 9.03], [2.42, 10.15, 3.7], [6.08, 8.73, 3.34], [2.06, 7.42, 7.89], [7.21, 6.32, 1.54], [9.65, 10.83, 2.54], [1.31, 4.71, 8.16], [4.1, 0.95, 5.29], [7.47, 5.08, 10.23], [1.09, 0.52, 2.12], [0.16, 8.3, 6.37], [4.77, 7.06, 4.8], [0.12, 10.6, 4.53], [2.98, 5.56, 3.99], [0.09, 2.51, 8.56], [4.28, 9.39, 5.02], [4.92, 3.19, 6.53], [10.56, 6.49, 7.98], [6.39, 10.64, 4.95], [8.86, 3.16, 5.06], [4.83, 10.69, 2.99], [4.18, 7.28, 9.44], [5.76, 5.71, 8.52], [3.12, 9.66, 8.78], [7.29, 0.07, 2.77], [1.31, 4.07, 10.55], [8.88, 4.55, 1.09], [1.06, 6.58, 10.0], [5.38, 9.43, 9.47], [2.47, 7.75, 5.36], [8.65, 0.81, 4.87], [6.56, 6.06, 6.3], [9.36, 7.01, 10.28], [8.87, 8.13, 7.35], [8.43, 3.26, 8.83], [3.99, 0.68, 10.34], [1.81, 1.49, 4.42], [6.54, 8.42, 5.79], [3.68, 3.37, 0.36], [2.53, 8.41, 10.67], [7.76, 10.25, 7.07], [1.61, 0.74, 8.78], [5.24, 10.21, 7.16], [6.59, 7.94, 8.07], [3.45, 1.61, 2.52], [9.99, 4.29, 3.11], [7.18, 6.82, 3.97], [5.42, 4.77, 4.59]], "Hf": [[0.52, 8.31, 1.51], [8.13, 8.75, 1.39], [9.34, 6.02, 5.38], [6.11, 2.3, 3.96], [0.21, 9.08, 9.02], [8.8, 9.04, 4.53], [4.97, 8.18, 0.99], [1.58, 3.47, 2.41], [2.79, 5.99, 1.12], [2.09, 10.34, 6.48], [5.49, 3.33, 9.26], [6.8, 0.69, 9.29], [10.21, 2.07, 0.45], [3.58, 5.36, 6.75]], "Ni": [[6.84, 7.34, 10.27], [3.32, 5.15, 9.46], [7.29, 3.85, 6.71], [3.2, 10.14, 1.39], [10.09, 10.14, 0.28], [10.1, 4.72, 9.69], [1.47, 10.48, 10.77], [5.95, 10.4, 0.77], [7.67, 4.63, 3.44], [9.39, 6.72, 2.69], [9.52, 0.59, 9.18], [0.04, 1.75, 6.11], [1.92, 1.83, 0.27], [4.15, 1.27, 7.87], [5.19, 5.55, 0.14], [8.77, 1.72, 7.17], [5.62, 1.81, 1.24], [4.34, 7.99, 7.11], [0.46, 8.27, 4.06], [5.11, 6.19, 2.61], [8.15, 0.45, 0.6], [7.62, 2.65, 10.87], [0.1, 5.58, 1.1]]}}, "density": {"method": "The volume that VASP's r²SCAN gave after the learned potential's quench.", "known_error": "Against 31 measured amorphous metals it was 3% high on average, and its root-mean-square error in a change was 9%.", "g_per_cm3": 9.47}}